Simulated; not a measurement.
{"formula": "NaCaMgFeSi4O12", "space_group": "C2", "property": "magnetic ground state among collinear orders", "method": {"name": "r²SCAN+U (U = 2.5 eV on Fe)", "program": "dft", "known_error": "On oxides and halides with a U in our tests, it told rightly whether a magnet has a net moment or is an antiferromagnet in 158 of 184, missed measured ordered moments by 0.3 μB on average, and gave an order to 10 of 11 that really have none. Its competing phases and elements may have used any of our builds. Put on one zero, their energies agreed within 0.13 meV per atom in nine of ten, but about one magnetic run in fifty ended in another state."}, "notes": ["The moments are spins alone, and a site's is that within a sphere whose radius is about 0.4 of its atom's shortest bond.", "A label such as O1 counts that element's sites, in the structure's order.", "In our tests on oxides, the gap in r²SCAN with a U missed measured ones by 0.5 eV on average, and was about as often too wide as too narrow."], "caution": "Some of these results are doubtful; see the notes after them.", "values": {"magnetic_order": "antiferromagnetic", "kind_of_order_is_decided_in_this_method": true, "net_moment_μB_per_formula_unit": 0.0, "site_moments_μB": {"Fe": [4.03, -4.03], "O1": [0.08, -0.08], "O2": [0.05, -0.05], "O4": [0.09, -0.09]}, "list_of_orders": [{"order": "the ground state's order (spins opposed in none of the Fe–Fe pairs at 5.28 Å and all at 6.57 Å)", "energy_meV_per_magnetic_atom": -4.2}, {"order": "spins opposed in all of the Fe–Fe pairs at 5.28 Å and all at 6.57 Å", "energy_meV_per_magnetic_atom": -4.1}, {"order": "spins opposed in none of the Fe–Fe pairs at 5.28 Å and half at 6.57 Å", "energy_meV_per_magnetic_atom": -2.1}, {"order": "spins opposed in all of the Fe–Fe pairs at 5.28 Å and half at 6.57 Å", "energy_meV_per_magnetic_atom": -1.9}, {"order": "parallel spins", "energy_meV_per_magnetic_atom": 0}]}, "structure": {"cell": {"a": 9.717, "b": 8.857, "c": 5.277, "beta": 106.75}, "sites": [["Na", "2a", 0, -0.0003, 0], ["Ca", "2b", 0, 0.601, 0.5], ["Mg", "2a", 0, 0.3911, 0], ["Fe", "2b", 0, 0.1984, 0.5], ["Si", "4c", 0.2112, 0.8909, 0.515], ["Si", "4c", 0.2117, 0.7075, 0.0199], ["O", "4c", 0.115, 0.2169, 0.882], ["O", "4c", 0.1152, 0.3836, 0.3974], ["O", "4c", 0.1382, 0.548, 0.9336], ["O", "4c", 0.1408, 0.0541, 0.4404], ["O", "4c", 0.1465, 0.7832, 0.2491], ["O", "4c", 0.1509, 0.8117, 0.7453]], "relaxed_in": "r²SCAN+U (U = 2.5 eV on Fe)", "starting_structure": "a calculated one from the Materials Project"}, "ground_state": {"method": "r²SCAN+U", "program": "dft", "energy_above_hull_meV_per_atom": 0}, "notes_on_the_results": {"notes": ["By their coarse meshes of k-points, the list's energies can be several meV off.", "Spins are parallel out to 5.28 Å, and opposed in all of the Fe–Fe pairs at 6.57 Å and in all at 7.50 Å. The spins form alternating (100) layers, 4.7 Å apart.", "This is the lowest state found from seven collinear starts. The list's distances and energies, per Fe, are from rougher runs with fewer k-points, on the structure relaxed from parallel spins. With the full k-points, and relaxed only where that promised a gain, this state lies 4.2 meV per Fe below parallel spins. Relaxing this order promised next to no gain, so its structure is the one to which the parallel start relaxed. The list leaves out further states, from +0.2 up."]}}